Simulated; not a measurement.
{"formula": "Zr4AlSi", "space_group": "P4/mcc", "property": "relaxed structure and formation energy", "method": {"name": "r²SCAN", "program": "dft", "known_error": "On alloys and other crystals with few anions or none in our tests, it missed measured formation enthalpies by 0.05 eV per atom and volumes by 1.5% on average. Its competing phases and elements may have used any of our builds. Put on one zero, their energies agreed within 0.13 meV per atom in nine of ten, but about one magnetic run in fifty ended in another state."}, "notes": ["A learned potential took the relaxation's first steps, and DFT finished it. No distortion of lower symmetry was looked for, except any that an order of spins or orbitals brings, so the crystal may be unstable against one.", "The hull is built from a list of measured and predicted phases of these elements, in the same method. Most of those were relaxed by a learned potential and then loosely by DFT, which in a few left the potential's cell as it was.", "In our tests the cohesive energies of 22 transition metals missed by 0.4 eV per atom on average, and a compound carries its elements' errors in proportion.", "The states at the Fermi level are averaged over about 0.1 eV.", "The formation energy is relative to ω-Zr (lower in r²SCAN than its usual form), fcc Al and diamond Si.", "Our list of phases has no other structure of this formula, so none was compared."], "values": {"formation_energy_eV_per_atom": -0.591, "energy_above_hull_meV_per_atom": 24, "cohesive_energy_eV_per_atom": 5.76, "band_gap_eV": 0.0, "states_at_fermi_level_per_eV_per_atom": 0.73, "unenhanced_sommerfeld_coefficient_mJ_per_K2_per_mol_of_atoms": 1.73, "density_g_per_cm3": 5.76, "volume_Å3_per_atom": 20.19, "magnetic_order": "none", "dimensions_of_bonding": 3, "is_polar": false, "nearest_neighbours_Å": {"Al–Al": 2.69, "Si–Si": 2.69, "Zr–Si": 2.83}, "neighbours": {"Zr": "2 Si at 2.83 Å, 2 Al at 2.92 Å and 11 Zr at 2.93 to 3.66 Å", "Al": "2 Al at 2.69 Å and 8 Zr at 2.92 Å", "Si": "2 Si at 2.69 Å and 8 Zr at 2.83 Å"}, "lowest_mixture_of_other_formulas": [{"formula": "Zr2Si", "space_group": "I4/mcm", "share_of_atoms": 0.5, "formation_energy_eV_per_atom": -0.827, "structure_is_from": "the Materials Project"}, {"formula": "Zr3Al", "space_group": "Pm-3m", "share_of_atoms": 0.267, "formation_energy_eV_per_atom": -0.309, "structure_is_from": "the Materials Project"}, {"formula": "Zr4Al3", "space_group": "P6/mmm", "share_of_atoms": 0.233, "formation_energy_eV_per_atom": -0.512, "structure_is_from": "the Materials Project"}], "energy_above_that_mixture_meV_per_atom": 24}, "structure": {"cell": {"a": 6.705, "c": 5.389}, "sites": [["Zr", "8m", 0.1601, 0.3513, 0], ["Al", "2a", 0, 0, 0.25], ["Si", "2c", 0.5, 0.5, 0.25]], "relaxed_in": "r²SCAN", "before_relaxation": {"source": "a calculated one from the Alexandria database", "space_group": "P4/mcc", "cell": {"a": 6.687, "c": 5.428}, "sites": [["Zr", "8m", 0.1612, 0.3511, 0], ["Al", "2a", 0, 0, 0.25], ["Si", "2c", 0.5, 0.5, 0.25]]}}, "notes_on_the_results": {"notes": ["The relaxed crystal is itself among the listed phases, one from Alexandria.", "No lower state came from starting with parallel or opposed spins."]}, "run_times": {"relaxation_and_ground_state": ["The learned potential PET-MAD, first guess at the structure, which DFT may not use (12 atoms): 12 s on 4 vCPUs (AMD EPYC).", "r²SCAN single point, 16 runs (12 atoms): from 9 s (128 k-points, light settings) to 30 s (128 k-points, spin-polarised, light settings) on 4 vCPUs, summing to 5.1 min.", "r²SCAN relaxation (12 atoms, 160 k-points, 5 steps): 9 s on 16 vCPUs (AMD EPYC).", "r²SCAN single point with band energies (12 atoms, 180 k-points, bands at 106 k-points): 10 s on 16 vCPUs (AMD EPYC).", "Together these used 26 vCPU-minutes."]}}